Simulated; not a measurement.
{"formula": "ZnS", "space_group": "P6_3mc", "property": "doping limits", "method": {"name": "r²SCAN supercells of the charged native defects, at one k-point, corrected for their size, and set against HSE06's band edges, with the energies of some that come near setting a limit from a larger supercell of 192 atoms", "program": "VASP 6.6.1, with our DFT code for the band edges and the permittivity, and pydefect 0.10.1 for the correction", "known_error": "Where two crystals' limits differed by 0.75 eV or more, the one with the lower value had reached the higher measured carrier density in 26 of 26 p-type pairs, mostly against three oxides, and 36 of 47 n-type ones, and in wide gaps the limits can be too hopeful by 0.7 eV or more."}, "notes": ["The limits are from vacancies of Zn and S; interstitial Zn and S; the antisites S on Zn and Zn on S. Net charges are in brackets, with any spin. With its electrons paired, each is taken at its usual charges, or, if it has none, at growing charges of both signs, up to one that is too great for it, and beyond 4 only as far as its ions' full charges lead. Unpaired electrons are tried where one of those states has a level for them. A listed state needn't be the defect's stable one anywhere in the gap, and at a high charge may include carriers that the host traps beside it. The supercell has 84 atoms, and its images lie 10.1 Å apart. There, at one mean-value k-point, away from Γ, VASP relaxed 72 defect structures with PBEsol, and then, with r²SCAN, each defect's best at each charge that it held. A relaxation stops, often at its first step in the second functional, once it is predicted to gain under 4 meV more in the first or 8 meV in the second, and that gain is counted. One that runs out of steps may have up to 50 meV left. The size correction (after Kumagai and Oba) uses a static permittivity of 8.4 to 8.6 by axis.", "A limit is the Fermi level at which the first of these native defects costs nothing, and says nothing of whether a dopant dissolves or is shallow.", "The remaining notes are on the crystal's structure and ground state.", "The gap in r²SCAN is typically 20 to 30% too narrow, by our tests."], "caution": "Some of these results are doubtful; see the notes after them.", "values": {"host_band_gap_eV": 3.39, "p_type_limit_above_valence_band_eV": -0.33, "n_type_limit_below_conduction_band_eV": 0.18, "growth_for_these_limits": "the best for each doping"}, "structure": {"cell": {"a": 3.81, "c": 18.689}, "sites": [["Zn", "2a", 0, 0, 0], ["Zn", "2b", "1/3", "2/3", 0.1668], ["Zn", "2b", "1/3", "2/3", 0.8332], ["S", "2a", 0, 0, 0.1251], ["S", "2b", "1/3", "2/3", 0.2916], ["S", "2b", "1/3", "2/3", 0.9581]], "relaxed_in": "r²SCAN", "starting_structure": "a calculated one from the Materials Project"}, "ground_state": {"method": "r²SCAN", "program": "our DFT code", "energy_above_hull_meV_per_atom": 0, "magnetic_order": "none"}, "notes_on_the_results": {"notes": ["Aligned by the mean electrostatic potential, HSE06's valence-band top lies 0.46 eV below r²SCAN's, and its conduction-band bottom 0.20 eV above r²SCAN's, whose gap is 2.73 eV with the supercell's settings. The chemical potentials are bounded by the crystal's competing phases, calculated in our DFT code with r²SCAN at 0 K. Any lower form of its own formula is ignored.", "With r²SCAN, VASP also relaxed the defects that come within 0.2 eV of setting a limit in a larger supercell, of 192 atoms whose images lie 15.2 Å apart, and corrected them likewise. That changed their energies by −0.03 eV for interstitial Zn (2+), −0.03 eV for the S vacancy (2+) and −0.04 eV for the Zn vacancy (2−). The results include those changes, while the structures and the other defects' energies are the first cell's. The first cell alone gave a p-type limit of −0.35 eV and an n-type limit of 0.16 eV. In our tests, doubling the cell once more moved such defects' pinning levels by 0.03 eV on average, either way, and by 0.16 at most.", "p-type limit: −0.33 eV, counted from the valence-band top into the gap, and so inside the band. Only with the Fermi level there would interstitial Zn (2+) cost nothing. In a gap this wide, the error in that edge leaves it open whether p-type doping is hindered. This is in the growth that favours p-type doping most, with chemical potentials, counted from the elements at 0 K, of −1.96 eV for Zn and 0.00 eV for S, in equilibrium with elemental S.", "In that growth, with the Fermi level at the valence-band top, the formation energies, in the order in which the donors would pin it, are 0.67 eV for interstitial Zn (2+), 0.76 eV for the S vacancy (2+), 1.40 eV for S on Zn (2+), 3.15 eV for Zn on S (4+), 3.32 eV for Zn on S (3+, spin 1/2), 1.64 eV for S on Zn (+, spin 1/2), 3.37 eV for Zn on S (2+), 2.82 eV for the S vacancy (+, spin 1/2), 3.39 eV for interstitial Zn (+, spin 1/2) and 5.08 eV for Zn on S (+, spin 1/2). Interstitial Zn (2+) has 4 S at 2.31 to 2.33 Å.", "n-type limit: 0.18 eV, counted from the conduction-band bottom into the gap. With the Fermi level there, the Zn vacancy (2−) costs nothing. This is in the growth that favours n-type doping most, with chemical potentials, counted from the elements at 0 K, of 0.00 eV for Zn and −1.96 eV for S, in equilibrium with elemental Zn.", "In that growth, with the Fermi level at the conduction-band bottom, the formation energies, in the order in which the acceptors would pin it, are −0.35 eV for the Zn vacancy (2−), 1.11 eV for the S vacancy (2−), 2.80 eV for Zn on S (3−, spin 1/2), 3.81 eV for Zn on S (4−), 2.53 eV for Zn on S (2−), 1.57 eV for the S vacancy (−, spin 1/2), 3.60 eV for interstitial S (2−), 1.86 eV for the Zn vacancy (−, spin 1/2), 2.51 eV for Zn on S (−, spin 1/2) and 4.77 eV for interstitial S (−, spin 1/2). Where a defect costs more at a greater charge, by these energies it never takes that charge with the Fermi level in the gap. Around the Zn vacancy (2−), its 4 nearest S (at first 2.33 Å away) move about 0.05 Å inwards.", "HSE06 often falls short in a gap this wide. DD-RSH-CAM, a hybrid whose exact exchange follows the crystal's screening in r²SCAN, puts the band edges 4.1 eV apart, by our DFT code and without spin–orbit coupling. With its edges in place of HSE06's, the same defects would give a p-type limit of 0.12 eV and an n-type limit of 0.44 eV. In our tests on four oxides and nitrides, published n-type limits lay within about 0.2 eV of DD-RSH-CAM's, and three p-type ones between the two hybrids'.", "S on Zn (4+) and S on Zn (3+) are left out, since each doesn't hold that charge here, and takes electrons from the valence band or from distant atoms. Whether a defect holds a charge was tested only in PBEsol or r²SCAN, so a state that is left out might be held with the Fermi level between r²SCAN's band edge and HSE06's. The p-type limit lies beyond r²SCAN's own band edge, so such a state could pin the Fermi level sooner.", "Another form of this crystal is 1 meV per atom lower, so this one may be unstable to a distortion that this supercell can't hold."]}, "run_times": {"this_property": ["Our DFT code, r²SCAN single point (12 atoms, 72 k-points): 22 s on 4 vCPUs (Intel Xeon).", "Our DFT code, HSE06 single point (12 atoms, 72 k-points): 31 s on 16 vCPUs (AMD EPYC).", "Our DFT code, r²SCAN single point with band energies (12 atoms, 128 k-points, bands at 4 k-points): 31 s on 4 vCPUs (Intel Xeon).", "Our DFT code, r²SCAN DFPT Γ-point phonons, permittivity and Born charges with their ground state (12 atoms, 98 k-points, further k-points of its own for the field's response): 44 s on 16 vCPUs (AMD EPYC).", "pydefect, finite-size charge corrections, 95 runs: 2 to 4 s each on 4 vCPUs, summing to 3.9 min.", "Our DFT code, r²SCAN DFPT permittivity and Born charges with their ground state (12 atoms, 98 k-points, further k-points of its own for the field's response): 18 s on 16 vCPUs (AMD EPYC).", "Our DFT code, RPA@r²SCAN dielectric matrix at one q-point with its ground state (12 atoms, 4 k-points, 980 empty bands, 150 eV screening cutoff): 19 s on 16 vCPUs (AMD EPYC).", "Our DFT code, DD-RSH-CAM single point (12 atoms, 72 k-points): 59 s on 16 vCPUs (AMD EPYC).", "Its runs, timed or not, include those on the perfect crystal, and any on an element, but not those behind its hull of competing phases."]}}